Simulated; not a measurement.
{"formula": "IrSbS", "space_group": "Pbca", "property": "Mössbauer parameters", "of": {"nucleus": "121Sb"}, "method": {"name": "r²SCAN", "program": "dft", "known_error": "In our tests its isomer shifts missed 16 measured ones by 0.5 mm/s on average, and its quadrupole couplings missed 83 measured ones of various elements, three of them Sb's, by 10% in the median."}, "notes": ["The parameters are for atoms at rest. Velocities are for the γ ray of 37.13 keV. The coupling is eQVzz, for the ground level's tabulated quadrupole moment Q of −543 mb (Stone, IAEA, INDC(NDS)-0833, 2021).", "The isomer shift is against InSb, from the density at the nucleus by a straight line that is fitted to the measured shifts of 16 sites. In our tests that line put InSb itself at +0.47 mm/s, and not at zero. How well it ranks similar crystals hasn't been tested.", "Spin–orbit coupling is left out, which can move the gradients at and beside Ir and Sb. In our tests it moved some heavy elements' by next to nothing, and Bi's in Bi₂Se₃ by over half.", "The remaining notes are on the crystal's structure and ground state.", "The gap in r²SCAN is typically 20 to 30% too narrow, by our tests."], "values": {"sites": {"Sb": {"isomer_shift_mm_per_s": 0.5, "quadrupole_coupling_mm_per_s": -17.55, "Vzz_1e21_V_per_m2": 40.0, "asymmetry": 0.11, "Vzz_axis": "towards a neighbouring S"}}}, "structure": {"cell": {"a": 6.074, "b": 6.159, "c": 12.189}, "sites": [["Ir", "8c", 0.0102, 0.1755, 0.1202], ["Sb", "8c", 0.118, 0.061, 0.3203], ["S", "8c", 0.1226, 0.6905, 0.5675]], "relaxed_in": "r²SCAN", "starting_structure": "a guess, made by putting other elements into another crystal's structure, and relaxing or resizing it with learned potentials"}, "ground_state": {"method": "r²SCAN", "program": "dft", "energy_above_hull_meV_per_atom": 0, "magnetic_order": "none"}, "notes_on_the_results": {"notes": ["By Löwdin's projections, Sb's valence shell holds 1.63 s and 3.08 p electrons, of which the p orbital along the axis of Vzz holds 0.78 electrons, and the two across it 1.15 each on average. These counts move charge from anions to cations, so they compare only between sites with like neighbours, and to about 0.03 electron. In our tests such counts followed large changes of a gradient, but not always those of about 10%. In a few test crystals an s electron was worth about −19 mm/s of shift, and a p electron +1."]}, "run_times": {"this_property": ["r²SCAN single point with electric field gradients (24 atoms, 100 k-points): 14 s on 16 vCPUs (Intel Xeon).", "r²SCAN single point (24 atoms, 100 k-points): 11 s on 16 vCPUs (AMD EPYC).", "Together these used 6.7 vCPU-minutes."]}}